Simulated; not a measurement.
{"formula": "CaTi5O11", "space_group": "Pnma", "property": "infrared spectrum", "method": {"name": "r²SCAN, from the harmonic vibrations at Γ and the Born charges", "program": "dft", "known_error": "In our tests of r²SCAN on 200 measured infrared and Raman lines of 41 crystals, half of the frequencies were within 1.6% and nine in ten within 7%, soft ones worst, but no intensity was compared with a measurement."}, "notes": ["By symmetry, the optical modes are 27Ag + 24B1g + 27B2g + 24B3g, seen in Raman spectra alone; 26B1u + 23B2u + 26B3u, seen in infrared spectra alone; and 24Au, seen in neither.", "Only a few kinds of bond are examined in naming a mode's motion, so it may also stretch others.", "The lines are at their harmonic, transverse frequencies. Stability away from Γ wasn't calculated. Intensities are areas, averaged over directions and for a mole of the formula as it's written. A relative one has the largest as 100, and is null where symmetry forbids the line. Brackets give the direction of the field that is absorbed. Only the main shares of the kinetic energy are given.", "The remaining notes are on the crystal's structure and ground state.", "In a wide-gap oxide of Ti, V, Nb, Ta, Mo or W, the gap in r²SCAN is typically 0 to 15% below the measured edge of absorption, by our tests."], "caution": "Some of these results are doubtful; see the notes after them.", "values": {"infrared_active_lines": 75, "strongest_line_cm-1": 435, "its_intensity_km_per_mol": 3874, "total_intensity_km_per_mol": 32321, "highest_polar_longitudinal_frequency_cm-1": 922, "lines": [{"frequency_cm-1": 66, "symmetry": "B2u (∥ b)", "relative_intensity": 0, "raman_active": false, "kinetic_energy": "Ti 62%, O 34%"}, {"frequency_cm-1": 71, "symmetry": "Au", "relative_intensity": null, "raman_active": false, "kinetic_energy": "Ti 66%, O 34%"}, {"frequency_cm-1": 85, "symmetry": "B2g", "relative_intensity": null, "raman_active": true, "kinetic_energy": "Ti 48%, O 30%, Ca 22%"}, {"frequency_cm-1": 90, "symmetry": "Ag", "relative_intensity": null, "raman_active": true, "kinetic_energy": "Ti 48%, O 28%, Ca 24%"}, {"frequency_cm-1": 92, "symmetry": "Ag", "relative_intensity": null, "raman_active": true, "kinetic_energy": "Ti 54%, O 28%, Ca 18%"}, {"frequency_cm-1": 96, "symmetry": "B3g", "relative_intensity": null, "raman_active": true, "kinetic_energy": "Ti 61%, Ca 20%, O 18%"}, {"frequency_cm-1": 97, "symmetry": "B1g", "relative_intensity": null, "raman_active": true, "kinetic_energy": "Ti 72%, O 26%"}, {"frequency_cm-1": 100, "symmetry": "B3u (∥ a)", "relative_intensity": 0, "raman_active": false, "kinetic_energy": "Ti 50%, Ca 27%, O 23%"}, {"frequency_cm-1": 104, "symmetry": "Au", "relative_intensity": null, "raman_active": false, "kinetic_energy": "Ca 54%, Ti 32%"}, {"frequency_cm-1": 110, "symmetry": "B1g", "relative_intensity": null, "raman_active": true, "kinetic_energy": "Ti 39%, O 37%, Ca 25%"}, {"frequency_cm-1": 110, "symmetry": "Ag", "relative_intensity": null, "raman_active": true, "kinetic_energy": "Ti 68%, O 24%"}, {"frequency_cm-1": 112, "symmetry": "B3g", "relative_intensity": null, "raman_active": true, "kinetic_energy": "Ti 42%, Ca 37%, O 21%"}, {"frequency_cm-1": 118, "symmetry": "Au", "relative_intensity": null, "raman_active": false, "kinetic_energy": "Ti 76%, O 19%"}, {"frequency_cm-1": 119, "symmetry": "B2u (∥ b)", "relative_intensity": 1, "raman_active": false, "kinetic_energy": "Ca 47%, O 30%, Ti 23%"}, {"frequency_cm-1": 123, "symmetry": "Au", "relative_intensity": null, "raman_active": false, "kinetic_energy": "O 78%, Ti 16%"}, {"frequency_cm-1": 125, "symmetry": "B2g", "relative_intensity": null, "raman_active": true, "kinetic_energy": "Ti 46%, O 42%"}, {"frequency_cm-1": 126, "symmetry": "B1u (∥ c)", "relative_intensity": 0, "raman_active": false, "kinetic_energy": "Ti 62%, O 20%, Ca 18%"}, {"frequency_cm-1": 128, "symmetry": "B1g", "relative_intensity": null, "raman_active": true, "kinetic_energy": "Ca 50%, O 32%, Ti 18%"}, {"frequency_cm-1": 130, "symmetry": "B3u (∥ a)", "relative_intensity": 1, "raman_active": false, "kinetic_energy": "Ti 60%, Ca 21%, O 20%"}, {"frequency_cm-1": 131, "symmetry": "B3g", "relative_intensity": null, "raman_active": true, "kinetic_energy": "Ti 56%, O 40%"}, {"frequency_cm-1": 134, "symmetry": "B3g", "relative_intensity": null, "raman_active": true, "kinetic_energy": "O 63%, Ti 28%"}, {"frequency_cm-1": 134, "symmetry": "B2u (∥ b)", "relative_intensity": 0, "raman_active": false, "kinetic_energy": "Ti 77%, O 23%"}, {"frequency_cm-1": 139, "symmetry": "B1u (∥ c)", "relative_intensity": 0, "raman_active": false, "kinetic_energy": "Ti 48%, O 46%"}, {"frequency_cm-1": 139, "symmetry": "B3u (∥ a)", "relative_intensity": 0, "raman_active": false, "kinetic_energy": "Ti 80%, O 19%"}, {"frequency_cm-1": 141, "symmetry": "B2g", "relative_intensity": null, "raman_active": true, "kinetic_energy": "Ti 76%, O 21%"}, {"frequency_cm-1": 157, "symmetry": "B2u (∥ b)", "relative_intensity": 3, "raman_active": false, "kinetic_energy": "O 67%, Ca 21%"}, {"frequency_cm-1": 158, "symmetry": "B3u (∥ a)", "relative_intensity": 0, "raman_active": false, "kinetic_energy": "O 50%, Ti 49%"}, {"frequency_cm-1": 163, "symmetry": "B1g", "relative_intensity": null, "raman_active": true, "kinetic_energy": "Ti 65%, O 30%"}, {"frequency_cm-1": 166, "symmetry": "Au", "relative_intensity": null, "raman_active": false, "kinetic_energy": "O 56%, Ti 44%"}, {"frequency_cm-1": 172, "symmetry": "B1u (∥ c)", "relative_intensity": 0, "raman_active": false, "kinetic_energy": "Ti 67%, Ca 18%, O 15%"}, {"frequency_cm-1": 173, "symmetry": "Ag", "relative_intensity": null, "raman_active": true, "kinetic_energy": "Ti 79%"}, {"frequency_cm-1": 174, "symmetry": "B2u (∥ b)", "relative_intensity": 52, "raman_active": false, "kinetic_energy": "Ti 49%, O 46%"}, {"frequency_cm-1": 176, "symmetry": "Au", "relative_intensity": null, "raman_active": false, "kinetic_energy": "Ti 51%, O 49%"}, {"frequency_cm-1": 178, "symmetry": "B1u (∥ c)", "relative_intensity": 0, "raman_active": false, "kinetic_energy": "Ti 42%, O 37%, Ca 21%"}, {"frequency_cm-1": 179, "symmetry": "B3g", "relative_intensity": null, "raman_active": true, "kinetic_energy": "O 63%, Ti 26%"}, {"frequency_cm-1": 179, "symmetry": "B1g", "relative_intensity": null, "raman_active": true, "kinetic_energy": "Ti 84%, O 16%"}, {"frequency_cm-1": 181, "symmetry": "Ag", "relative_intensity": null, "raman_active": true, "kinetic_energy": "Ti 81%, O 19%"}, {"frequency_cm-1": 184, "symmetry": "B2g", "relative_intensity": null, "raman_active": true, "kinetic_energy": "Ca 50%, Ti 41%"}, {"frequency_cm-1": 185, "symmetry": "B1g", "relative_intensity": null, "raman_active": true, "kinetic_energy": "O 50%, Ti 46%"}, {"frequency_cm-1": 186, "symmetry": "B3u (∥ a)", "relative_intensity": 0, "raman_active": false, "kinetic_energy": "Ca 50%, Ti 34%, O 16%"}, {"frequency_cm-1": 188, "symmetry": "Ag", "relative_intensity": null, "raman_active": true, "kinetic_energy": "Ca 66%, Ti 22%"}, {"frequency_cm-1": 188, "symmetry": "B3g", "relative_intensity": null, "raman_active": true, "kinetic_energy": "Ti 74%, O 26%"}, {"frequency_cm-1": 188, "symmetry": "B2u (∥ b)", "relative_intensity": 0, "raman_active": false, "kinetic_energy": "Ti 78%, O 22%"}, {"frequency_cm-1": 194, "symmetry": "B2g", "relative_intensity": null, "raman_active": true, "kinetic_energy": "Ti 62%, O 30%"}, {"frequency_cm-1": 195, "symmetry": "B1u (∥ c)", "relative_intensity": 0, "raman_active": false, "kinetic_energy": "Ca 50%, Ti 43%"}, {"frequency_cm-1": 195, "symmetry": "B3u (∥ a)", "relative_intensity": 0, "raman_active": false, "kinetic_energy": "Ti 78%, Ca 16%"}, {"frequency_cm-1": 196, "symmetry": "B1g", "relative_intensity": null, "raman_active": true, "kinetic_energy": "O 50%, Ti 50%"}, {"frequency_cm-1": 198, "symmetry": "B1u (∥ c)", "relative_intensity": 0, "raman_active": false, "kinetic_energy": "Ti 55%, O 36%"}, {"frequency_cm-1": 201, "symmetry": "B2g", "relative_intensity": null, "raman_active": true, "kinetic_energy": "Ti 57%, O 31%"}, {"frequency_cm-1": 202, "symmetry": "B1g", "relative_intensity": null, "raman_active": true, "kinetic_energy": "O 92%"}, {"frequency_cm-1": 204, "symmetry": "Ag", "relative_intensity": null, "raman_active": true, "kinetic_energy": "O 75%, Ti 25%"}, {"frequency_cm-1": 207, "symmetry": "Ag", "relative_intensity": null, "raman_active": true, "kinetic_energy": "Ti 61%, O 28%"}, {"frequency_cm-1": 207, "symmetry": "B3u (∥ a)", "relative_intensity": 3, "raman_active": false, "kinetic_energy": "Ti 66%, O 21%"}, {"frequency_cm-1": 210, "symmetry": "B3g", "relative_intensity": null, "raman_active": true, "kinetic_energy": "O 84%, Ti 16%"}, {"frequency_cm-1": 210, "symmetry": "B2g", "relative_intensity": null, "raman_active": true, "kinetic_energy": "Ti 45%, O 42%"}, {"frequency_cm-1": 211, "symmetry": "B2u (∥ b)", "relative_intensity": 24, "raman_active": false, "kinetic_energy": "O 56%, Ti 41%"}, {"frequency_cm-1": 213, "symmetry": "B2g", "relative_intensity": null, "raman_active": true, "kinetic_energy": "O 67%, Ti 22%"}, {"frequency_cm-1": 215, "symmetry": "Au", "relative_intensity": null, "raman_active": false, "kinetic_energy": "O 40%, Ti 33%, Ca 28%"}, {"frequency_cm-1": 227, "symmetry": "Ag", "relative_intensity": null, "raman_active": true, "kinetic_energy": "O 67%, Ti 32%"}, {"frequency_cm-1": 228, "symmetry": "B3g", "relative_intensity": null, "raman_active": true, "kinetic_energy": "O 67%, Ti 26%"}, {"frequency_cm-1": 232, "symmetry": "B2g", "relative_intensity": null, "raman_active": true, "kinetic_energy": "O 52%, Ti 39%"}, {"frequency_cm-1": 247, "symmetry": "B1u (∥ c)", "relative_intensity": 1, "raman_active": false, "kinetic_energy": "Ti 38%, Ca 34%, O 29%"}, {"frequency_cm-1": 248, "symmetry": "B2g", "relative_intensity": null, "raman_active": true, "kinetic_energy": "O 39%, Ca 32%, Ti 28%"}, {"frequency_cm-1": 250, "symmetry": "B2u (∥ b)", "relative_intensity": 0, "raman_active": false, "kinetic_energy": "O 89%"}, {"frequency_cm-1": 251, "symmetry": "Au", "relative_intensity": null, "raman_active": false, "kinetic_energy": "O 80%, Ti 20%"}, {"frequency_cm-1": 254, "symmetry": "B3u (∥ a)", "relative_intensity": 4, "raman_active": false, "kinetic_energy": "O 87%"}, {"frequency_cm-1": 254, "symmetry": "B1g", "relative_intensity": null, "raman_active": true, "kinetic_energy": "O 85%"}, {"frequency_cm-1": 256, "symmetry": "B1g", "relative_intensity": null, "raman_active": true, "kinetic_energy": "O 84%, Ti 15%"}, {"frequency_cm-1": 257, "symmetry": "B3g", "relative_intensity": null, "raman_active": true, "kinetic_energy": "O 81%, Ti 19%"}, {"frequency_cm-1": 258, "symmetry": "B3u (∥ a)", "relative_intensity": 0, "raman_active": false, "kinetic_energy": "O 83%"}, {"frequency_cm-1": 259, "symmetry": "B1u (∥ c)", "relative_intensity": 0, "raman_active": false, "kinetic_energy": "O 74%, Ti 24%"}, {"frequency_cm-1": 263, "symmetry": "B1u (∥ c)", "relative_intensity": 6, "raman_active": false, "kinetic_energy": "O 67%, Ti 31%"}, {"frequency_cm-1": 263, "symmetry": "Au", "relative_intensity": null, "raman_active": false, "kinetic_energy": "O 71%, Ti 29%"}, {"frequency_cm-1": 265, "symmetry": "Ag", "relative_intensity": null, "raman_active": true, "kinetic_energy": "O 58%, Ti 30%"}, {"frequency_cm-1": 268, "symmetry": "Ag", "relative_intensity": null, "raman_active": true, "kinetic_energy": "O 69%, Ti 30%"}, {"frequency_cm-1": 268, "symmetry": "B3g", "relative_intensity": null, "raman_active": true, "kinetic_energy": "O 62%, Ti 38%"}, {"frequency_cm-1": 269, "symmetry": "B2u (∥ b)", "relative_intensity": 0, "raman_active": false, "kinetic_energy": "O 82%, Ti 18%"}, {"frequency_cm-1": 269, "symmetry": "Au", "relative_intensity": null, "raman_active": false, "kinetic_energy": "O 81%, Ti 19%"}, {"frequency_cm-1": 270, "symmetry": "B3u (∥ a)", "relative_intensity": 3, "raman_active": false, "kinetic_energy": "O 69%, Ti 23%"}, {"frequency_cm-1": 271, "symmetry": "B2g", "relative_intensity": null, "raman_active": true, "kinetic_energy": "O 73%, Ti 25%"}, {"frequency_cm-1": 273, "symmetry": "B1u (∥ c)", "relative_intensity": 80, "raman_active": false, "kinetic_energy": "O 72%, Ti 27%"}, {"frequency_cm-1": 279, "symmetry": "B2u (∥ b)", "relative_intensity": 10, "raman_active": false, "kinetic_energy": "O 95%"}, {"frequency_cm-1": 280, "symmetry": "B3g", "relative_intensity": null, "raman_active": true, "kinetic_energy": "O 60%, Ti 36%"}, {"frequency_cm-1": 282, "symmetry": "B2g", "relative_intensity": null, "raman_active": true, "kinetic_energy": "O 74%, Ti 23%"}, {"frequency_cm-1": 287, "symmetry": "B3u (∥ a)", "relative_intensity": 7, "raman_active": false, "kinetic_energy": "O 59%, Ca 35%"}, {"frequency_cm-1": 290, "symmetry": "Ag", "relative_intensity": null, "raman_active": true, "kinetic_energy": "O 59%, Ca 34%"}, {"frequency_cm-1": 291, "symmetry": "B1u (∥ c)", "relative_intensity": 0, "raman_active": false, "kinetic_energy": "O 47%, Ti 41%"}, {"frequency_cm-1": 295, "symmetry": "Au", "relative_intensity": null, "raman_active": false, "kinetic_energy": "Ti 67%, O 33%"}, {"frequency_cm-1": 295, "symmetry": "B3g", "relative_intensity": null, "raman_active": true, "kinetic_energy": "Ti 60%, O 39%"}, {"frequency_cm-1": 297, "symmetry": "B2g", "relative_intensity": null, "raman_active": true, "kinetic_energy": "Ti 77%, O 23%"}, {"frequency_cm-1": 301, "symmetry": "B2u (∥ b)", "relative_intensity": 14, "raman_active": false, "kinetic_energy": "O 90%"}, {"frequency_cm-1": 302, "symmetry": "B1u (∥ c)", "relative_intensity": 0, "raman_active": false, "kinetic_energy": "Ti 55%, O 45%"}, {"frequency_cm-1": 308, "symmetry": "Au", "relative_intensity": null, "raman_active": false, "kinetic_energy": "O 82%, Ti 17%"}, {"frequency_cm-1": 308, "symmetry": "B3u (∥ a)", "relative_intensity": 26, "raman_active": false, "kinetic_energy": "O 89%"}, {"frequency_cm-1": 314, "symmetry": "B3g", "relative_intensity": null, "raman_active": true, "kinetic_energy": "O 87%"}, {"frequency_cm-1": 315, "symmetry": "B1g", "relative_intensity": null, "raman_active": true, "kinetic_energy": "O 60%, Ti 36%"}, {"frequency_cm-1": 317, "symmetry": "B2g", "relative_intensity": null, "raman_active": true, "kinetic_energy": "O 82%"}, {"frequency_cm-1": 321, "symmetry": "B1u (∥ c)", "relative_intensity": 56, "raman_active": false, "kinetic_energy": "O 85%"}, {"frequency_cm-1": 321, "symmetry": "B3u (∥ a)", "relative_intensity": 14, "raman_active": false, "kinetic_energy": "O 83%"}, {"frequency_cm-1": 322, "symmetry": "Ag", "relative_intensity": null, "raman_active": true, "kinetic_energy": "O 83%"}, {"frequency_cm-1": 326, "symmetry": "Au", "relative_intensity": null, "raman_active": false, "kinetic_energy": "O 90%"}, {"frequency_cm-1": 327, "symmetry": "B2u (∥ b)", "relative_intensity": 0, "raman_active": false, "kinetic_energy": "O 92%"}, {"frequency_cm-1": 328, "symmetry": "B3g", "relative_intensity": null, "raman_active": true, "kinetic_energy": "O 93%"}, {"frequency_cm-1": 328, "symmetry": "B2g", "relative_intensity": null, "raman_active": true, "kinetic_energy": "O 63%, Ti 28%"}, {"frequency_cm-1": 329, "symmetry": "B1g", "relative_intensity": null, "raman_active": true, "kinetic_energy": "O 91%"}, {"frequency_cm-1": 330, "symmetry": "Ag", "relative_intensity": null, "raman_active": true, "kinetic_energy": "O 61%, Ti 38%"}, {"frequency_cm-1": 331, "symmetry": "B1g", "relative_intensity": null, "raman_active": true, "kinetic_energy": "O 89%"}, {"frequency_cm-1": 339, "symmetry": "Au", "relative_intensity": null, "raman_active": false, "kinetic_energy": "O 76%, Ti 22%"}, {"frequency_cm-1": 339, "symmetry": "B2u (∥ b)", "relative_intensity": 11, "raman_active": false, "kinetic_energy": "O 67%, Ti 31%"}, {"frequency_cm-1": 339, "symmetry": "Ag", "relative_intensity": null, "raman_active": true, "kinetic_energy": "O 78%, Ti 21%"}, {"frequency_cm-1": 341, "symmetry": "B3u (∥ a)", "relative_intensity": 74, "raman_active": false, "kinetic_energy": "O 71%, Ti 27%"}, {"frequency_cm-1": 357, "symmetry": "B1u (∥ c)", "relative_intensity": 3, "raman_active": false, "kinetic_energy": "O 93%"}, {"frequency_cm-1": 358, "symmetry": "B2u (∥ b)", "relative_intensity": 0, "raman_active": false, "kinetic_energy": "O 70%, Ti 29%", "motion": "stretches Ti–O"}, {"frequency_cm-1": 362, "symmetry": "B2g", "relative_intensity": null, "raman_active": true, "kinetic_energy": "O 91%"}, {"frequency_cm-1": 366, "symmetry": "Ag", "relative_intensity": null, "raman_active": true, "kinetic_energy": "O 92%"}, {"frequency_cm-1": 366, "symmetry": "B3u (∥ a)", "relative_intensity": 16, "raman_active": false, "kinetic_energy": "O 84%"}, {"frequency_cm-1": 369, "symmetry": "B3g", "relative_intensity": null, "raman_active": true, "kinetic_energy": "O 64%, Ti 33%"}, {"frequency_cm-1": 370, "symmetry": "B1g", "relative_intensity": null, "raman_active": true, "kinetic_energy": "O 74%, Ti 25%"}, {"frequency_cm-1": 374, "symmetry": "Au", "relative_intensity": null, "raman_active": false, "kinetic_energy": "O 81%, Ti 19%"}, {"frequency_cm-1": 374, "symmetry": "B3u (∥ a)", "relative_intensity": 19, "raman_active": false, "kinetic_energy": "O 65%, Ti 34%", "motion": "stretches Ti–O"}, {"frequency_cm-1": 377, "symmetry": "B1u (∥ c)", "relative_intensity": 2, "raman_active": false, "kinetic_energy": "O 76%, Ti 20%"}, {"frequency_cm-1": 383, "symmetry": "B1u (∥ c)", "relative_intensity": 0, "raman_active": false, "kinetic_energy": "O 65%, Ti 35%"}, {"frequency_cm-1": 388, "symmetry": "Au", "relative_intensity": null, "raman_active": false, "kinetic_energy": "O 56%, Ti 44%"}, {"frequency_cm-1": 392, "symmetry": "B2g", "relative_intensity": null, "raman_active": true, "kinetic_energy": "O 76%, Ti 22%"}, {"frequency_cm-1": 394, "symmetry": "B1g", "relative_intensity": null, "raman_active": true, "kinetic_energy": "O 82%, Ti 16%"}, {"frequency_cm-1": 401, "symmetry": "Ag", "relative_intensity": null, "raman_active": true, "kinetic_energy": "O 71%, Ti 28%", "motion": "stretches Ti–O"}, {"frequency_cm-1": 415, "symmetry": "B2u (∥ b)", "relative_intensity": 5, "raman_active": false, "kinetic_energy": "O 95%"}, {"frequency_cm-1": 423, "symmetry": "B1u (∥ c)", "relative_intensity": 0, "raman_active": false, "kinetic_energy": "O 69%, Ti 31%", "motion": "stretches Ti–O"}, {"frequency_cm-1": 425, "symmetry": "B3g", "relative_intensity": null, "raman_active": true, "kinetic_energy": "O 58%, Ti 41%"}, {"frequency_cm-1": 428, "symmetry": "B1g", "relative_intensity": null, "raman_active": true, "kinetic_energy": "O 75%, Ti 24%"}, {"frequency_cm-1": 431, "symmetry": "B2u (∥ b)", "relative_intensity": 3, "raman_active": false, "kinetic_energy": "Ti 74%, O 26%", "motion": "stretches Ti–O"}, {"frequency_cm-1": 433, "symmetry": "Ag", "relative_intensity": null, "raman_active": true, "kinetic_energy": "O 88%", "motion": "stretches Ti–O"}, {"frequency_cm-1": 435, "symmetry": "B1g", "relative_intensity": null, "raman_active": true, "kinetic_energy": "O 89%", "motion": "stretches Ti–O"}, {"frequency_cm-1": 435, "symmetry": "B1u (∥ c)", "relative_intensity": 100, "raman_active": false, "kinetic_energy": "O 89%", "motion": "stretches Ti–O"}, {"frequency_cm-1": 437, "symmetry": "B3u (∥ a)", "relative_intensity": 31, "raman_active": false, "kinetic_energy": "Ti 73%, O 27%", "motion": "stretches Ti–O"}, {"frequency_cm-1": 438, "symmetry": "Au", "relative_intensity": null, "raman_active": false, "kinetic_energy": "O 90%", "motion": "stretches Ti–O"}, {"frequency_cm-1": 445, "symmetry": "B2g", "relative_intensity": null, "raman_active": true, "kinetic_energy": "O 82%, Ti 17%"}, {"frequency_cm-1": 451, "symmetry": "Au", "relative_intensity": null, "raman_active": false, "kinetic_energy": "O 98%", "motion": "stretches Ti–O"}, {"frequency_cm-1": 453, "symmetry": "Ag", "relative_intensity": null, "raman_active": true, "kinetic_energy": "O 79%, Ti 21%"}, {"frequency_cm-1": 457, "symmetry": "B1u (∥ c)", "relative_intensity": 0, "raman_active": false, "kinetic_energy": "O 99%", "motion": "stretches Ti–O"}, {"frequency_cm-1": 463, "symmetry": "Ag", "relative_intensity": null, "raman_active": true, "kinetic_energy": "O 66%, Ti 33%"}, {"frequency_cm-1": 464, "symmetry": "B3g", "relative_intensity": null, "raman_active": true, "kinetic_energy": "O 81%, Ti 18%"}, {"frequency_cm-1": 465, "symmetry": "B3u (∥ a)", "relative_intensity": 0, "raman_active": false, "kinetic_energy": "O 89%", "motion": "stretches Ti–O"}, {"frequency_cm-1": 468, "symmetry": "B1g", "relative_intensity": null, "raman_active": true, "kinetic_energy": "Ti 70%, O 30%"}, {"frequency_cm-1": 471, "symmetry": "B2g", "relative_intensity": null, "raman_active": true, "kinetic_energy": "O 93%", "motion": "stretches Ti–O"}, {"frequency_cm-1": 472, "symmetry": "B3u (∥ a)", "relative_intensity": 0, "raman_active": false, "kinetic_energy": "O 92%", "motion": "stretches Ti–O"}, {"frequency_cm-1": 474, "symmetry": "B2u (∥ b)", "relative_intensity": 0, "raman_active": false, "kinetic_energy": "O 93%", "motion": "stretches Ti–O"}, {"frequency_cm-1": 475, "symmetry": "B3g", "relative_intensity": null, "raman_active": true, "kinetic_energy": "O 94%", "motion": "stretches Ti–O"}, {"frequency_cm-1": 486, "symmetry": "B1g", "relative_intensity": null, "raman_active": true, "kinetic_energy": "O 93%", "motion": "stretches Ti–O"}, {"frequency_cm-1": 486, "symmetry": "Au", "relative_intensity": null, "raman_active": false, "kinetic_energy": "O 66%, Ti 33%"}, {"frequency_cm-1": 492, "symmetry": "Ag", "relative_intensity": null, "raman_active": true, "kinetic_energy": "O 83%, Ti 16%", "motion": "stretches Ti–O"}, {"frequency_cm-1": 499, "symmetry": "B2u (∥ b)", "relative_intensity": 6, "raman_active": false, "kinetic_energy": "O 61%, Ti 37%"}, {"frequency_cm-1": 499, "symmetry": "B1u (∥ c)", "relative_intensity": 5, "raman_active": false, "kinetic_energy": "O 78%, Ti 22%"}, {"frequency_cm-1": 500, "symmetry": "B2g", "relative_intensity": null, "raman_active": true, "kinetic_energy": "O 82%, Ti 18%"}, {"frequency_cm-1": 501, "symmetry": "B3u (∥ a)", "relative_intensity": 8, "raman_active": false, "kinetic_energy": "O 87%"}, {"frequency_cm-1": 503, "symmetry": "B3g", "relative_intensity": null, "raman_active": true, "kinetic_energy": "O 92%"}, {"frequency_cm-1": 512, "symmetry": "B2g", "relative_intensity": null, "raman_active": true, "kinetic_energy": "O 87%", "motion": "stretches Ti–O"}, {"frequency_cm-1": 520, "symmetry": "Ag", "relative_intensity": null, "raman_active": true, "kinetic_energy": "O 95%", "motion": "stretches Ti–O"}, {"frequency_cm-1": 520, "symmetry": "B1u (∥ c)", "relative_intensity": 53, "raman_active": false, "kinetic_energy": "O 95%", "motion": "stretches Ti–O"}, {"frequency_cm-1": 521, "symmetry": "B2g", "relative_intensity": null, "raman_active": true, "kinetic_energy": "O 96%", "motion": "stretches Ti–O"}, {"frequency_cm-1": 522, "symmetry": "B3u (∥ a)", "relative_intensity": 0, "raman_active": false, "kinetic_energy": "O 97%", "motion": "stretches Ti–O"}, {"frequency_cm-1": 530, "symmetry": "B2u (∥ b)", "relative_intensity": 39, "raman_active": false, "kinetic_energy": "O 56%, Ti 43%"}, {"frequency_cm-1": 533, "symmetry": "B1g", "relative_intensity": null, "raman_active": true, "kinetic_energy": "O 60%, Ti 39%"}, {"frequency_cm-1": 540, "symmetry": "B3g", "relative_intensity": null, "raman_active": true, "kinetic_energy": "O 59%, Ti 41%", "motion": "stretches Ti–O"}, {"frequency_cm-1": 541, "symmetry": "Ag", "relative_intensity": null, "raman_active": true, "kinetic_energy": "O 63%, Ti 36%"}, {"frequency_cm-1": 545, "symmetry": "Au", "relative_intensity": null, "raman_active": false, "kinetic_energy": "O 55%, Ti 45%", "motion": "stretches Ti–O"}, {"frequency_cm-1": 585, "symmetry": "B3u (∥ a)", "relative_intensity": 0, "raman_active": false, "kinetic_energy": "O 67%, Ti 33%"}, {"frequency_cm-1": 595, "symmetry": "B1u (∥ c)", "relative_intensity": 0, "raman_active": false, "kinetic_energy": "O 77%, Ti 21%", "motion": "stretches Ti–O"}, {"frequency_cm-1": 600, "symmetry": "B2u (∥ b)", "relative_intensity": 6, "raman_active": false, "kinetic_energy": "O 82%, Ti 18%", "motion": "stretches Ti–O"}, {"frequency_cm-1": 603, "symmetry": "Au", "relative_intensity": null, "raman_active": false, "kinetic_energy": "O 81%, Ti 19%", "motion": "stretches Ti–O"}, {"frequency_cm-1": 610, "symmetry": "B1g", "relative_intensity": null, "raman_active": true, "kinetic_energy": "O 98%", "motion": "stretches Ti–O"}, {"frequency_cm-1": 610, "symmetry": "Au", "relative_intensity": null, "raman_active": false, "kinetic_energy": "O 98%", "motion": "stretches Ti–O"}, {"frequency_cm-1": 610, "symmetry": "Ag", "relative_intensity": null, "raman_active": true, "kinetic_energy": "O 98%", "motion": "stretches Ti–O"}, {"frequency_cm-1": 611, "symmetry": "B1u (∥ c)", "relative_intensity": 2, "raman_active": false, "kinetic_energy": "O 98%", "motion": "stretches Ti–O"}, {"frequency_cm-1": 622, "symmetry": "B1g", "relative_intensity": null, "raman_active": true, "kinetic_energy": "O 81%, Ti 19%", "motion": "stretches Ti–O"}, {"frequency_cm-1": 628, "symmetry": "B3g", "relative_intensity": null, "raman_active": true, "kinetic_energy": "O 83%, Ti 17%", "motion": "stretches Ti–O"}, {"frequency_cm-1": 637, "symmetry": "B2g", "relative_intensity": null, "raman_active": true, "kinetic_energy": "O 64%, Ti 34%", "motion": "stretches Ti–O"}, {"frequency_cm-1": 646, "symmetry": "B3g", "relative_intensity": null, "raman_active": true, "kinetic_energy": "O 99%", "motion": "stretches Ti–O"}, {"frequency_cm-1": 646, "symmetry": "B2g", "relative_intensity": null, "raman_active": true, "kinetic_energy": "O 99%", "motion": "stretches Ti–O"}, {"frequency_cm-1": 647, "symmetry": "B2u (∥ b)", "relative_intensity": 0, "raman_active": false, "kinetic_energy": "O 99%", "motion": "stretches Ti–O"}, {"frequency_cm-1": 647, "symmetry": "B3u (∥ a)", "relative_intensity": 0, "raman_active": false, "kinetic_energy": "O 99%", "motion": "stretches Ti–O"}, {"frequency_cm-1": 668, "symmetry": "Au", "relative_intensity": null, "raman_active": false, "kinetic_energy": "O 90%", "motion": "stretches Ti–O"}, {"frequency_cm-1": 675, "symmetry": "B3u (∥ a)", "relative_intensity": 11, "raman_active": false, "kinetic_energy": "O 81%, Ti 19%", "motion": "stretches Ti–O"}, {"frequency_cm-1": 687, "symmetry": "B2u (∥ b)", "relative_intensity": 82, "raman_active": false, "kinetic_energy": "O 91%", "motion": "stretches Ti–O"}, {"frequency_cm-1": 692, "symmetry": "Ag", "relative_intensity": null, "raman_active": true, "kinetic_energy": "O 82%, Ti 17%", "motion": "stretches Ti–O"}, {"frequency_cm-1": 716, "symmetry": "B3g", "relative_intensity": null, "raman_active": true, "kinetic_energy": "O 78%, Ti 22%", "motion": "stretches Ti–O"}, {"frequency_cm-1": 724, "symmetry": "B1u (∥ c)", "relative_intensity": 0, "raman_active": false, "kinetic_energy": "O 73%, Ti 26%", "motion": "stretches Ti–O"}, {"frequency_cm-1": 736, "symmetry": "B2g", "relative_intensity": null, "raman_active": true, "kinetic_energy": "O 75%, Ti 25%", "motion": "stretches Ti–O"}, {"frequency_cm-1": 754, "symmetry": "B2u (∥ b)", "relative_intensity": 0, "raman_active": false, "kinetic_energy": "O 95%", "motion": "stretches Ti–O"}, {"frequency_cm-1": 770, "symmetry": "B3u (∥ a)", "relative_intensity": 40, "raman_active": false, "kinetic_energy": "O 94%", "motion": "stretches Ti–O"}, {"frequency_cm-1": 789, "symmetry": "B1g", "relative_intensity": null, "raman_active": true, "kinetic_energy": "O 98%", "motion": "stretches Ti–O"}, {"frequency_cm-1": 799, "symmetry": "Ag", "relative_intensity": null, "raman_active": true, "kinetic_energy": "O 97%", "motion": "stretches Ti–O"}, {"frequency_cm-1": 842, "symmetry": "B1u (∥ c)", "relative_intensity": 0, "raman_active": false, "kinetic_energy": "O 87%", "motion": "stretches Ti–O"}, {"frequency_cm-1": 856, "symmetry": "B3g", "relative_intensity": null, "raman_active": true, "kinetic_energy": "O 88%", "motion": "stretches Ti–O"}, {"frequency_cm-1": 857, "symmetry": "B2g", "relative_intensity": null, "raman_active": true, "kinetic_energy": "O 86%", "motion": "stretches Ti–O"}, {"frequency_cm-1": 866, "symmetry": "B2g", "relative_intensity": null, "raman_active": true, "kinetic_energy": "O 89%", "motion": "stretches Ti–O"}, {"frequency_cm-1": 887, "symmetry": "B1g", "relative_intensity": null, "raman_active": true, "kinetic_energy": "O 79%, Ti 20%", "motion": "stretches Ti–O"}, {"frequency_cm-1": 900, "symmetry": "Au", "relative_intensity": null, "raman_active": false, "kinetic_energy": "O 84%, Ti 16%", "motion": "stretches Ti–O"}, {"frequency_cm-1": 906, "symmetry": "Ag", "relative_intensity": null, "raman_active": true, "kinetic_energy": "O 84%, Ti 16%", "motion": "stretches Ti–O"}, {"frequency_cm-1": 910, "symmetry": "B3u (∥ a)", "relative_intensity": 1, "raman_active": false, "kinetic_energy": "O 82%, Ti 18%", "motion": "stretches Ti–O"}, {"frequency_cm-1": 917, "symmetry": "B1u (∥ c)", "relative_intensity": 0, "raman_active": false, "kinetic_energy": "O 84%, Ti 16%", "motion": "stretches Ti–O"}]}, "structure": {"cell": {"a": 12.047, "b": 17.791, "c": 3.767}, "sites": [["Ca", "4c", 0.1191, 0.25, 0.0066], ["Ti", "4c", 0.4067, 0.25, 0.9729], ["Ti", "8d", 0.0668, 0.0775, 0.5004], ["Ti", "8d", 0.2283, 0.5752, 0.5007], ["O", "4c", 0.4235, 0.25, 0.5015], ["O", "8d", 0.0456, 0.1779, 0.5013], ["O", "8d", 0.0793, 0.5452, 0.5003], ["O", "8d", 0.1063, 0.0765, 0.0007], ["O", "8d", 0.2097, 0.675, 0.4993], ["O", "8d", 0.2403, 0.0544, 0.5006]], "relaxed_in": "r²SCAN", "starting_structure": "a calculated one from the Materials Cloud three-dimensional crystals database, as copied in the data set Massive Atomic Diversity"}, "ground_state": {"method": "r²SCAN", "program": "dft", "energy_above_hull_meV_per_atom": 1, "magnetic_order": "none"}, "notes_on_the_results": {"notes": ["The second strongest line, at 687 cm⁻¹, is 82% as strong as the strongest, so a small error could make them change places.", "The Born charges, as means over directions and each element's atoms, are 2.49 for Ca, 5.74 for Ti and −2.84 for O. A line's dipole needn't follow from the mean Born charges, since their principal values run from 5.27 to 7.67 for Ti and from −6.33 to −1.00 for O."]}, "run_times": {"this_property": ["r²SCAN DFPT Γ-point phonons, permittivity and Born charges with their ground state (68 atoms, 12 k-points, further k-points of its own for the field's response): 10 min on 16 vCPUs (AMD EPYC)."]}}